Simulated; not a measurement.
{"formula": "Cs2NaCrH6", "space_group": "P-3m1", "property": "orbital make-up of the electronic states", "method": {"name": "r²SCAN, with Löwdin's projections of the states", "program": "our DFT code", "known_error": "In our tests on 61 crystals, our DFT code and VASP agreed within 0.05 eV on a centre and 1 point on a share nine times in ten, but another choice of orbitals often changes a share by 10 to 60% of itself, and typically moves a centre by 0.1 eV, or by 0.3 for an early metal's d and 0.7 for a metal's p."}, "notes": ["Our DFT code projects the states on free atoms' orbitals, made orthogonal by Löwdin's method, and our own script averages over energy, so counts and shares are approximate.", "A shell's centre is the mean energy of the middle 80% of its filled states, over all its element's atoms, and its marks are the means around their 10% and 90% points. Its count includes its share of the bonds, so a formally empty shell has one too.", "Energies are from the valence-band top, and states are counted down to −12 eV, or −17 for Cs 5p and Cr 3d. A shell may have gaps between its marks, so its centre is a mean and needn't be a level. Weight in a distant band can pull a mark far out, and the centre too.", "The shares of the highest filled and the lowest empty state are means over any states that are degenerate with them. Those within 0.3 eV can differ, since a flatter band nearby can outweigh that state.", "The empty d shell of Cs isn't projected on, so the other atoms' shares take in part of that weight.", "These states are calculated without spin–orbit coupling, which would split Cs 5p.", "The remaining notes are on the crystal's structure and ground state.", "r²SCAN can choose the wrong magnetic order, or give one to a crystal that really has none."], "caution": "Some of these results are doubtful; see the notes after them.", "structure": {"cell": {"a": 6.353, "c": 5.611}, "sites": [["Cs", "2d", "1/3", "2/3", 0.2923], ["Na", "1a", 0, 0, 0], ["Cr", "1b", 0, 0, 0.5], ["H", "6i", 0.1294, 0.8706, 0.6837]], "relaxed_in": "r²SCAN", "starting_structure": "a calculated one from the Alexandria database"}, "values": {"filled_shells": {"Cs 5p": {"electrons_per_atom": 6.0, "centre_eV": -7.91, "lower_mark_eV": -8.2, "upper_mark_eV": -7.7}, "Cr 3d": {"electrons_per_atom": 4.9, "centre_eV": -0.65, "lower_mark_eV": -1.9, "upper_mark_eV": 0.0}, "H 1s": {"electrons_per_atom": 1.4, "centre_eV": -1.51, "lower_mark_eV": -3.4, "upper_mark_eV": -0.9}}, "shares_within_0.3_eV_of_the_valence_band_top_percent": {"Cr 3d": 99, "the rest": 1}, "shares_within_0.3_eV_of_the_conduction_band_bottom_percent": {"Cr 3d": 37, "H 1s": 19, "the rest": 44}, "shares_of_the_highest_filled_state_percent": {"Cr 3d": 98, "the rest": 1}, "shares_of_the_lowest_empty_state_percent": {"Cr 3d": 37, "H 1s": 14, "the rest": 49}}, "ground_state": {"method": "r²SCAN", "program": "our DFT code", "energy_above_hull_meV_per_atom": 0, "magnetic_order": "antiferromagnetic"}, "notes_on_the_results": {"notes": ["The highest energy at which Cs 5p holds most of the states is −7.64 eV, and the next band begins 3.35 eV above that.", "The rest of the states lies in shells that aren't named, such as most elements' outer s, or in no orbital, as between the atoms. At the conduction-band bottom it is so large that the named shells are a poor description. Most metals' empty p shells aren't projected on, so their neighbours' counts and shares take in part of that weight.", "The remaining notes are on the crystal's structure and ground state.", "Without a U, the gap in r²SCAN of a compound with moments on an open d shell can be several times too narrow."]}, "run_times": {"this_property": ["Our DFT code, r²SCAN single point with density of states (20 atoms, 5×5×5 k-mesh, 10×10×10 k-mesh for the density of states, spin-polarised): 2.4 min on 16 vCPUs (Intel Xeon)."]}}